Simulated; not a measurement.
{"title": "Co-reactant's ligand exchange, on α-cristobalite SiO₂(101) with 4.9 single silanols per nm²: first AlMe₃ monomer binds at O–H and loses Me as CH₄; and in this step H₂ replaces the grafted group's Me with H, releasing CH₄", "sort": "co-reactant's ligand exchange", "process": "Steps of this sort occur in a co-reactant's half-cycle of atomic layer deposition. These molecules and this surface are one of many combinations that were calculated for comparison, and need not be a working process.", "equation": "O–AlMe₂* + H₂ → O–AlHMe* + CH₄", "notation": "A star marks what is bound to the surface. The atoms before a grafted atom count the surface's hydrogens that its ligands have taken, and it may be bonded to more. Me is methyl.", "surface": "α-cristobalite SiO₂(101) with 4.9 single silanols per nm², carrying the product of O–H* + AlMe₃ → O–AlMe₂* + CH₄. Its Al atom is bonded to one O and one OH of the face's own", "molecules": ["AlMe₃, trimethylaluminium (TMA)", "H₂, hydrogen", "CH₄, methane"], "series": [{"series": "on α-cristobalite SiO₂(101) with 4.9 single silanols per nm²: first MMe₃ binds at O–H and loses Me as CH₄; and in this step H₂ replaces the grafted group's Me with H, releasing CH₄", "what_changes": "the central atom M", "here": "Al"}, {"series": "on α-cristobalite SiO₂(101) with 4.9 single silanols per nm²: first AlL₃ binds at O–H and loses L as HL; and in this step H₂ replaces the grafted group's L with H, releasing HL", "what_changes": "the ligand L", "here": "Me"}, {"series": "on α-cristobalite SiO₂(101) with 4.9 single silanols per nm²: first a precursor of Al binds at O–H and loses Me as CH₄; and in this step H₂ replaces the grafted group's Me with H, releasing CH₄", "what_changes": "the rest of the precursor", "here": "AlMe₃ monomer"}, {"series": "on α-cristobalite SiO₂(101) with 4.9 single silanols per nm²: first AlMe₃ monomer binds at O–H and loses Me as CH₄; and in this step HY replaces the grafted group's Me with Y, releasing CH₄", "what_changes": "the molecule HY", "here": "H₂"}], "method": {"slab": "The slab was cut from the bulk crystal, with two sheets of tetrahedra. Its lowest layers are held at the bulk's places, and their cut bonds are capped with H. Its top was annealed with the learned potential PET-MAD-S 1.6, and r²SCAN+rVV10 then chose among several forms. The cell has r²SCAN+rVV10's own lattice constants. For this record DFT relaxed all but the 40 held atoms of the slab's 120 (AlSi₃₂C₂H₂₁O₆₄), in a periodic cell of 12.86 by 12.86 Å at 99° (1.63 nm²) that is 25 Å high. Any DFT that went into making the slab beforehand, as for its lattice constants, was done in our DFT code, another plane-wave PAW code.", "dft": "Plane-wave PAW DFT in VASP 6.6.1, with a cutoff of 500 eV, the Γ point alone, Gaussian smearing of 0.01 eV and a dipole correction. Each gas is one molecule in a box, at the same cutoff. The PAW datasets are VASP's Al, C_GW_new, H_GW, O_GW_new and Si, whose projectors are applied in real space on slabs. Structures were converged on r²SCAN+rVV10's own forces, to 0.03 eV/Å unless a doubt says otherwise, by our optimiser, in which a learned potential only chooses the next point. Each energy is then a single point from a fresh start, with its total moment held at a whole number. Where a closed shell on a slab had orbitals that polarise easily, or a narrow gap, a start with opposed moments was tried too, and a triplet if that won, if the gap was narrow or, in r²SCAN+rVV10, if one atom had filled and empty levels close together. A molecule with a small gap was tried at other total moments. Other methods began from r²SCAN+rVV10's moments, and on a slab kept an open shell's total. The lowest state is given, and that search can miss a lower one. The values in HSE06-D3(BJ), rev-vdW-DF2 and RPBE are such single points on r²SCAN+rVV10's structures, and not those methods' own minima or saddles. RPBE has no dispersion term, so can put a state that dispersion binds, as it does a large adsorbed molecule, far too high. Short launches in RPBE start each run, seed its spins, and print the charges of r²SCAN+rVV10's orbitals, which they then hold still. Their energies and forces, of which VASP can warn, aren't used.", "search": "Paths were searched with the potential PET-MAD (PET-MAD-S 1.6, learned from r²SCAN without spin), with D3(BJ) added. From 2 choices of reacting atoms it relaxed 224 poses with the bonds half made, tried to climb from 33 of them to saddles, and drove the bonds from 20 other starts, and found 48 paths, repeats included. A second learned potential made 164 further searches for saddles and relaxed 200 poses of the adsorbed gas. 9 of the lowest paths were then tried in DFT. The record gives one that runs downhill from the gas if there is one, and otherwise the lowest, preferring those without side reactions. Each saddle has a negative curvature in DFT, and was followed down on both sides. A lower path, or another reaction altogether, may exist. Any barrier between the gas and the path's start wasn't searched for in DFT.", "clusters": "A value “on a cluster” is the slab's in HSE06-D3(BJ), plus the named method's less HSE06-D3(BJ)'s on C2H17AlO3Si2, which is cut from each structure around the reacting atoms, with H on its 7 cut bonds. A gas is its own cluster. Those runs are PySCF's, all-electron and scalar-relativistic (X2C), with density fitting and no counterpoise correction. The functionals are in x2c-TZVPPall with added diffuse functions, and the VV10 and rVV10 terms are evaluated on densities that were converged without them. CCSD(T) is on restricted Hartree–Fock orbitals in x2c-TZVPPall, with a frozen core, and without the empty natural orbitals that MP2 and HSE06 hardly fill. MP2 adds those orbitals and the step to x2c-QZVPPall with diffuse functions, without extrapolating. Whatever the cluster leaves out, such as most of a molecule's binding by dispersion, stays the hybrid's. As a test of the cut, the change from r²SCAN+rVV10 to HSE06-D3(BJ) in the barrier differs by 0.01 eV between cluster and slab, or 1% of that value. In six other cases, ωB97M-V's values on a cluster lay a mean 0.07 eV (6%) from its values on the whole slab in our DFT code, mostly binding more, and 0.19 eV (25%) for one adsorption.", "zero_point_terms": "They are harmonic, from the vibrations of 14 atoms at and around the reacting bonds, with all the others held. Each is for r²SCAN+rVV10's own states, and needn't suit a method whose value is between others. DFT's are from central differences of 0.03 Å, which soften the turning of an X–H, so that a free H₂'s or HF's reads up to about 200i cm⁻¹. "}, "known_errors": ["This sort of step missed our check against measurements. Against 4 measured apparent activation energies, of silanes with silica's OH and of water with Al–CH₃, with zero-point terms added, r²SCAN+rVV10 was off by 0.27 eV on average (31% of their mean size), and too low in 2. On the same structures the error was 0.26 eV (30%) in HSE06-D3(BJ), 0.28 eV (33%) in rev-vdW-DF2, 0.48 eV (56%) in RPBE. Of 5 differences over 0.3 eV between those cases, r²SCAN+rVV10 had the right sign in 3, and was off by 0.45 eV (55%) on average. One reference was measured in supercritical CO₂, and one is our slope through two measured rates. No barrier of a metal precursor, or on a nitride, was checked. As a rough test of energies, one molecule's ligand exchanges in r²SCAN+rVV10 released this share of a whole cycle's measured heat, which includes the film's condensation: 72% for Al₂O₃. These checks, and any counts of repeated searches, are from calculations in our DFT code, another code. On our DFT code's structures for 81 cases, VASP's barriers and energies differed from that code's by a mean 0.016 eV in r²SCAN+rVV10 (1.4% of their mean size), by 0.009 eV or less in HSE06-D3(BJ) and RPBE (under 1%), and by 0.031 eV in rev-vdW-DF2 (3%). In the 38 quickest of 64 cases that were repeated whole, r²SCAN+rVV10's values differed by a median 0.013 eV (1%). But three of those searches ended with another path or site, and had values up to fourfold, or 1.5 eV, apart.", "In 97 random steps of this kind, searched with one potential, a second search with twice the tries found a path more than 0.1 eV lower, or one with no barrier, in 16, where barriers averaged 0.9 eV. Three slower ones hadn't ended, and neither search can find a mechanism that wasn't among its routes.", "In our DFT code, a finer k-mesh moved barriers and reaction energies by under 0.01 eV on average (under 1%), and by 0.17 eV at most.", "Energies are electronic ones, extrapolated to no smearing, with no zero-point, thermal or entropy terms and no spin–orbit coupling. They hold for this slab and coverage, and the slab's size wasn't varied for this case."], "doubts": ["Some of these results are doubtful; see the notes after them."], "reacting_bonds": {"site_and_mechanism": "at the grafted Al, with the molecule's hydrogen going straight to the Me", "bonds_to_form": ["H122–C117", "Al112–H121"], "bonds_to_break": ["H121–H122", "Al112–C117"]}, "outcome": "One saddle was found on the path.", "values": [{"quantity": "barrier", "definition": "The energy of the saddle less that of the path's start.", "eV": {"r²SCAN+rVV10": 1.65, "CCSD(T) on a cluster": 1.95, "HSE06-D3(BJ)": 1.69, "rev-vdW-DF2": 1.69, "RPBE": 1.58, "ωB97M-V on a cluster": 1.88}, "agreement": "The slab's 3 methods with dispersion span 0.04 eV, or 2% of r²SCAN+rVV10's value.", "zero_point_term_to_add_eV": {"r²SCAN+rVV10": 0.07}}, {"quantity": "saddle's energy from the gas", "definition": "The energy of the saddle less that of the reactants apart. It's negative where the saddle lies below the gas's level.", "eV": {"r²SCAN+rVV10": 1.6, "CCSD(T) on a cluster": 1.9, "HSE06-D3(BJ)": 1.62, "rev-vdW-DF2": 1.61, "RPBE": 1.62, "ωB97M-V on a cluster": 1.82}, "agreement": "The slab's 3 methods with dispersion agree on the sign, and span 0.02 eV, or 1% of r²SCAN+rVV10's value. RPBE, without dispersion, has the same sign as r²SCAN+rVV10.", "zero_point_term_to_add_eV": {"r²SCAN+rVV10": 0.1}}, {"quantity": "reverse barrier", "definition": "The energy of the saddle less that of the path's end.", "eV": {"r²SCAN+rVV10": 1.26, "CCSD(T) on a cluster": 1.59, "HSE06-D3(BJ)": 1.38, "rev-vdW-DF2": 1.31, "RPBE": 1.43, "ωB97M-V on a cluster": 1.55}, "agreement": "The slab's 3 methods with dispersion span 0.12 eV, or 10% of r²SCAN+rVV10's value.", "zero_point_term_to_add_eV": {"r²SCAN+rVV10": -0.06}}, {"quantity": "largest rise", "definition": "Each method's own largest rise from one state to a later one, between the reactants and the products, among the states that it calculated. In r²SCAN+rVV10 it's from the path's start to the saddle.", "eV": {"r²SCAN+rVV10": 1.65, "CCSD(T) on a cluster": 1.95, "HSE06-D3(BJ)": 1.69, "rev-vdW-DF2": 1.69, "RPBE": 1.62, "ωB97M-V on a cluster": 1.88}, "agreement": "The slab's 3 methods with dispersion span 0.04 eV, or 2% of r²SCAN+rVV10's value.", "zero_point_term_to_add_eV": {"r²SCAN+rVV10": 0.07}}, {"quantity": "adsorption energy", "definition": "The energy of the path's start less that of the reactants apart. It's negative where the gas binds, before it reacts. Only places near the reacting sites were searched.", "eV": {"r²SCAN+rVV10": -0.06, "CCSD(T) on a cluster": -0.06, "HSE06-D3(BJ)": -0.07, "rev-vdW-DF2": -0.08, "RPBE": 0.03, "ωB97M-V on a cluster": -0.06}, "agreement": "The slab's 3 methods with dispersion agree on the sign, and span 0.02 eV.", "zero_point_term_to_add_eV": {"r²SCAN+rVV10": 0.04}}, {"quantity": "reaction energy", "definition": "The energy of the products apart less that of the reactants apart. It's negative where the step releases energy. The surface after was relaxed from this path's end, and may not be in its lowest form.", "eV": {"r²SCAN+rVV10": -0.16, "CCSD(T) on a cluster": -0.22, "HSE06-D3(BJ)": -0.24, "rev-vdW-DF2": -0.17, "RPBE": -0.43, "ωB97M-V on a cluster": -0.22}, "agreement": "The slab's 3 methods with dispersion agree on the sign, and span 0.08 eV, or 50% of r²SCAN+rVV10's value. RPBE, without dispersion, has the same sign as r²SCAN+rVV10.", "zero_point_term_to_add_eV": {"r²SCAN+rVV10": 0.13}}, {"quantity": "reaction energy to the lowest product found", "definition": "The same equation's energy, to the lowest product of a separate search over sites and conformers, which a learned potential proposed and DFT relaxed. No path to that product was calculated. This case's series take this value. Its route or site, before it relaxed: at the grafted Al, with the molecule's hydrogen going straight to the Me. In it Al112 is bonded to H121, O98, C117 and O105; H121 is bonded to Al112.", "eV": {"r²SCAN+rVV10": -0.31, "HSE06-D3(BJ)": -0.36, "rev-vdW-DF2": -0.34, "RPBE": -0.57}, "agreement": "The slab's 3 methods with dispersion agree on the sign, and span 0.05 eV, or 16% of r²SCAN+rVV10's value. RPBE, without dispersion, has the same sign as r²SCAN+rVV10."}, {"quantity": "reaction energy before anything leaves", "definition": "The energy of the path's end less that of the reactants apart.", "eV": {"r²SCAN+rVV10": 0.34, "CCSD(T) on a cluster": 0.31, "HSE06-D3(BJ)": 0.24, "rev-vdW-DF2": 0.3, "RPBE": 0.19, "ωB97M-V on a cluster": 0.26}, "agreement": "The slab's 3 methods with dispersion agree on the sign, and span 0.10 eV, or 29% of r²SCAN+rVV10's value. RPBE, without dispersion, has the same sign as r²SCAN+rVV10.", "zero_point_term_to_add_eV": {"r²SCAN+rVV10": 0.16}}, {"quantity": "desorption energy of what leaves", "definition": "The energy of the products apart less that of the path's end. It includes the surface's relaxation afterwards, and no barrier to it was searched for.", "eV": {"r²SCAN+rVV10": -0.5, "CCSD(T) on a cluster": -0.53, "HSE06-D3(BJ)": -0.48, "rev-vdW-DF2": -0.47, "RPBE": -0.62, "ωB97M-V on a cluster": -0.49}, "agreement": "The slab's 3 methods with dispersion agree on the sign, and span 0.03 eV, or 6% of r²SCAN+rVV10's value. RPBE, without dispersion, has the same sign as r²SCAN+rVV10.", "zero_point_term_to_add_eV": {"r²SCAN+rVV10": -0.02}}], "rate_constants": {"about": "log₁₀ of rates in s⁻¹ over one saddle at one site, by harmonic transition-state theory. Each takes its method's energies, and r²SCAN+rVV10's quantum vibrations of the atoms that the zero-point terms cover, with those under 50 cm⁻¹ raised to that. The spread is that of the methods with dispersion. It isn't the whole error, since tunnelling, other paths, anharmonic motion and the other atoms' entropy are left out. None is given where a barrier is too low for the theory, or from a molecule that the method binds by under 3kT. They haven't been checked against measurements, and aren't rates of growth or etching.", "tables": [{"of": "From the gas over the saddle. It's for a free site and an ideal gas at 1 Torr, and holds while adsorbed molecules mostly desorb again. None is given where they would mostly fill the site.", "rates": [{"celsius": 100, "log10_per_second": {"r²SCAN+rVV10": -17.5, "CCSD(T) on a cluster": -21.6, "HSE06-D3(BJ)": -17.8, "rev-vdW-DF2": -17.7, "RPBE": -17.8, "ωB97M-V on a cluster": -20.5}, "spread_in_decades": 4.1}, {"celsius": 200, "log10_per_second": {"r²SCAN+rVV10": -12.8, "CCSD(T) on a cluster": -16.0, "HSE06-D3(BJ)": -13.0, "rev-vdW-DF2": -12.9, "RPBE": -13.0, "ωB97M-V on a cluster": -15.1}, "spread_in_decades": 3.2}, {"celsius": 300, "log10_per_second": {"r²SCAN+rVV10": -9.7, "CCSD(T) on a cluster": -12.3, "HSE06-D3(BJ)": -9.9, "rev-vdW-DF2": -9.8, "RPBE": -9.9, "ωB97M-V on a cluster": -11.6}, "spread_in_decades": 2.6}, {"celsius": 400, "log10_per_second": {"r²SCAN+rVV10": -7.5, "CCSD(T) on a cluster": -9.8, "HSE06-D3(BJ)": -7.7, "rev-vdW-DF2": -7.6, "RPBE": -7.7, "ωB97M-V on a cluster": -9.2}, "spread_in_decades": 2.3}]}]}, "notes": ["HSE06-D3(BJ)'s exact exchange is on VASP's coarser grid (PRECFOCK = Fast). "], "states": {"about": "All of these are r²SCAN+rVV10's, unless a key names another method. An atom's number is its place in the cell, and a bonded neighbour is any atom within about 1.3 times the sum of the covalent radii, which at a saddle can be a mere contact. Energies count from the surface before the step, with any arriving gas far away. An imaginary wavenumber is from DFT's curvature along a direction that the optimiser's model gave, so its size is roughly a lower limit. Stiff vibrations are the harmonic ones above 1300 cm⁻¹, of the atoms around the reacting bonds alone. A slab's gap and edges are those of the whole thin slab at its k-points, surface states and underside included, so they aren't the material's own. Where a molecule has no bound empty level, its LUMO is a state of its box. The dipole is the whole cell's, and is positive where its positive end is on top. Bader's charges are from VASP's smooth valence density, in basins that critic2 found, and in tests lay up to 0.23 e from those of our DFT code (about 6% of Si's, and 10% of H's). ", "in_order": [{"state": "the surface before the step", "is": "a minimum", "lengths_Å": {"Al112–C117": 1.96}, "bonded_neighbours_Å": {"Al112": "O98 1.75, O105 1.99, C113 1.96, C117 1.96", "C117": "H118 1.10, H120 1.10, H119 1.10, Al112 1.96"}, "bader_charges_e": {"Al112": 2.37, "C117": -0.63}, "gap_eV": {"r²SCAN+rVV10": 5.11, "HSE06-D3(BJ)": 5.93}, "band_edges_from_the_vacuum_eV": {"r²SCAN+rVV10": {"highest_filled": -6.67, "lowest_empty": -1.56}, "HSE06-D3(BJ)": {"highest_filled": -7.3, "lowest_empty": -1.37}}, "dipole_e_Å": -0.08}, {"state": "the arriving gas", "is": "a molecule of H₂", "lengths_Å": {"H121–H122": 0.74}, "stiff_vibrations_per_cm": [4388], "bonded_neighbours_Å": {"H121": "H122 0.74", "H122": "H121 0.74"}, "bader_charges_e": {"H121": 0.0, "H122": 0.0}, "homo_lumo_gap_eV": {"r²SCAN+rVV10": 10.86, "HSE06-D3(BJ)": 11.46}}, {"state": "the path's start", "is": "a minimum", "energy_eV": -0.06, "lengths_Å": {"H122–C117": 4.3, "Al112–H121": 3.96, "H121–H122": 0.75, "Al112–C117": 1.95}, "bonded_neighbours_Å": {"Al112": "O98 1.76, O105 2.00, C117 1.95, C113 1.97", "C117": "H119 1.10, H118 1.10, H120 1.10, Al112 1.95", "H121": "H122 0.75", "H122": "H121 0.75"}, "bader_charges_e": {"Al112": 2.37, "C117": -0.56, "H121": 0.0, "H122": 0.0, "sum over the atoms from the gas": 0.0}, "gap_eV": {"r²SCAN+rVV10": 4.86, "HSE06-D3(BJ)": 5.71}, "dipole_e_Å": -0.16}, {"state": "the saddle", "is": "a saddle", "energy_eV": 1.6, "lengths_Å": {"H122–C117": 1.45, "Al112–H121": 1.74, "H121–H122": 1.09, "Al112–C117": 2.11}, "angles_deg": {"H121–H122–C117": 161, "Al112–C117–H122": 52, "H122–H121–Al112": 67, "C117–Al112–H121": 80}, "imaginary_wavenumber_per_cm": 1260, "bonded_neighbours_Å": {"Al112": "H122 1.66, H121 1.74, O98 1.71, C113 1.95, C117 2.11", "C117": "H120 1.09, H118 1.09, H119 1.10, Al112 2.11", "H121": "Al112 1.74", "H122": "Al112 1.66"}, "bader_charges_e": {"Al112": 2.37, "C117": -0.57, "H121": -0.49, "H122": 0.14}, "gap_eV": {"r²SCAN+rVV10": 5.09, "HSE06-D3(BJ)": 5.8}, "dipole_e_Å": 0.17, "other_bonds_since_the_reactants": "Al112–H122 formed, and O105–Al112 parted"}, {"state": "the path's end", "is": "a minimum", "energy_eV": 0.34, "lengths_Å": {"H122–C117": 1.1, "Al112–H121": 1.58, "H121–H122": 2.6, "Al112–C117": 2.92}, "bonded_neighbours_Å": {"Al112": "H121 1.58, O98 1.70, C113 1.94", "C117": "H120 1.09, H118 1.09, H119 1.09, H122 1.10", "H121": "Al112 1.58", "H122": "C117 1.10"}, "bader_charges_e": {"Al112": 2.3, "C117": -0.04, "H121": -0.71, "H122": -0.08}, "gap_eV": {"r²SCAN+rVV10": 5.72, "HSE06-D3(BJ)": 6.52}, "dipole_e_Å": 0.15, "other_bonds_since_the_reactants": "O105–Al112 parted"}, {"state": "the surface after the step", "is": "a minimum", "lengths_Å": {"Al112–H121": 1.61}, "stiff_vibrations_per_cm": [1440, 1449, 1838, 2995, 3068, 3079, 3807], "bonded_neighbours_Å": {"Al112": "H121 1.61, O98 1.73, O106 2.00, C113 1.95", "H121": "Al112 1.61"}, "bader_charges_e": {"Al112": 2.36, "H121": -0.72}, "gap_eV": {"r²SCAN+rVV10": 5.35, "HSE06-D3(BJ)": 6.16}, "band_edges_from_the_vacuum_eV": {"r²SCAN+rVV10": {"highest_filled": -6.91, "lowest_empty": -1.56}, "HSE06-D3(BJ)": {"highest_filled": -7.53, "lowest_empty": -1.38}}, "dipole_e_Å": -0.06, "other_bonds_since_the_reactants": "O106–Al112 formed, and O105–Al112 parted"}, {"state": "the leaving gas", "is": "a molecule of CH₄", "lengths_Å": {"H122–C117": 1.09}, "bonded_neighbours_Å": {"C117": "H119 1.09, H118 1.09, H120 1.09, H122 1.09", "H122": "C117 1.09"}, "bader_charges_e": {"C117": 0.0, "H122": -0.01}, "homo_lumo_gap_eV": {"r²SCAN+rVV10": 9.67, "HSE06-D3(BJ)": 10.15}}]}, "structures": {"about": "Positions in Å of the reacting groups and the atoms that hold them, with the vacuum along +z. The slab is periodic in its plane, so two bonded atoms may be printed a cell apart. The minima and saddles are r²SCAN+rVV10's.", "the path's start": "O98 1.60 11.35 13.82; O105 4.58 11.39 14.05; Al112 2.85 11.47 15.05; C113 3.03 13.25 15.86; C117 3.03 9.86 16.13; H118 2.20 9.76 16.83; H119 3.04 8.94 15.53; H120 3.95 9.85 16.74; H121 -0.95 12.35 15.71; H122 -0.47 12.16 15.17", "the saddle": "O98 1.39 11.28 13.85; O105 4.73 11.50 14.16; Al112 2.12 11.47 15.39; C113 2.86 13.13 16.07; C117 3.00 9.67 16.05; H118 2.64 8.80 16.60; H119 3.23 9.30 15.05; H120 3.92 10.01 16.54; H121 0.91 10.96 16.54; H122 1.75 10.26 16.46", "the path's end": "O98 1.27 11.27 13.83; O105 4.91 11.49 14.20; Al112 1.24 11.67 15.48; C113 2.56 12.90 16.19; C117 2.85 9.32 16.13; H118 2.93 8.24 16.26; H119 2.68 9.52 15.07; H120 3.76 9.81 16.46; H121 -0.03 11.20 16.29; H122 2.00 9.65 16.75"}, "notes_on_the_results": {"doubts": ["The products apart lie below the path's end, so the surface or the molecule has rearranged, and the desorption energy is no plain binding energy."]}, "run_times": ["search for the lowest product with the learned potential PET-MAD and D3(BJ), 2 runs (122 to 125 atoms): 767 to 918 s each on 16 vCPUs (AMD EPYC).", "first guesses at the step's saddles with the learned potential PET-MAD and D3(BJ), 2 runs (122 to 125 atoms): 335 to 530 s each on 16 vCPUs (AMD EPYC, Intel Xeon).", "relaxations with a learned potential, and not DFT, 3 runs (117 to 122 atoms): 16 to 61 s each on one shared H100.", "checks of the proposed structures with the learned potential PET-MAD and D3(BJ), 3 runs (122 to 125 atoms): 47 to 245 s each on 8 vCPUs (AMD EPYC).", "search for the step's paths with the learned potential PET-MAD and D3(BJ) (122 atoms): 4,053 s on 16 vCPUs (AMD EPYC).", "searches for saddles and their ends with a learned potential, and not DFT, 3 runs (122 atoms): 30 to 98 s each on one shared H100.", "single points of a molecule or a capped cluster in HSE06-D3(BJ), ωB97M-V, r²SCAN+rVV10, in a triple-zeta basis, in PySCF, 7 runs (2 to 25 atoms): 5 to 278 s each on 8 vCPUs (AMD EPYC, Intel Xeon).", "CCSD(T) of a molecule or a capped cluster in a triple-zeta basis, with MP2 in a quadruple-zeta one, in PySCF, 5 runs (20 to 25 atoms): 309 to 937 s each on 16 vCPUs (AMD EPYC, Intel Xeon).", "CCSD(T) of a molecule or a capped cluster in a triple-zeta basis, with MP2 in a quadruple-zeta one, in PySCF, 2 runs (2 to 5 atoms): 5 to 8 s each on 8 vCPUs (AMD EPYC, Intel Xeon)."]}